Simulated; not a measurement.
{"formula": "Ta2FeCoRh2Zn2", "space_group": "P-4m2", "property": "relaxed structure and formation energy", "method": {"name": "r²SCAN", "program": "dft", "known_error": "On magnetic metals in our tests, it missed measured formation enthalpies by 0.08 eV per atom and volumes by 2% on average. Its competing phases and elements may have used any of our builds. Put on one zero, their energies agreed within 0.13 meV per atom in nine of ten, but about one magnetic run in fifty ended in another state."}, "notes": ["A learned potential took the relaxation's first steps, and DFT finished it. No distortion of lower symmetry was looked for, except any that an order of spins or orbitals brings, so the crystal may be unstable against one.", "The values with spin–orbit coupling rest on a further run, with no atom moved and the spins started along c. All the others leave it out.", "The hull is built from a list of measured and predicted phases of these elements, in the same method. Most of those were relaxed by a learned potential and then loosely by DFT, which in a few left the potential's cell as it was.", "In our tests the cohesive energies of 22 transition metals missed by 0.4 eV per atom on average, and a compound carries its elements' errors in proportion.", "The states at the Fermi level are averaged over about 0.1 eV.", "A label such as Rh1 counts that element's sites, in the structure's order.", "Our list of phases has no other structure of this formula, so none was compared.", "r²SCAN puts the magnetic metals Cr, Fe and Co too low in energy beside many of their compounds, so one that has been made can seem unstable, most of all where that element is among its competing phases. In our tests, the formation energies of CoSb, Co₂P, Zr₂Co, HfCo₂, FeGe, FeSi and Cr₃Si lay about 0.1 to 0.2 eV per atom above measured ones, but those of Pt's alloys with Cr or Fe (CrPt₃, FePt, FePt₃ and Fe₃Pt) lay about as far below.", "r²SCAN can give a metal moments that are too large, or that the real one lacks, and can choose the wrong order."], "structure": {"cell": {"a": 4.271, "c": 6.07}, "sites": [["Ta", "2g", 0, 0.5, 0.2483], ["Fe", "1a", 0, 0, 0], ["Co", "1c", 0.5, 0.5, 0.5], ["Rh", "1b", 0.5, 0.5, 0], ["Rh", "1d", 0, 0, 0.5], ["Zn", "2g", 0, 0.5, 0.749]], "relaxed_in": "r²SCAN", "before_relaxation": {"source": "a calculated one from the Open Quantum Materials Database", "space_group": "P-4m2", "cell": {"a": 4.293, "c": 6.076}, "sites": [["Ta", "2g", 0, 0.5, 0.2482], ["Fe", "1a", 0, 0, 0], ["Co", "1c", 0.5, 0.5, 0.5], ["Rh", "1b", 0.5, 0.5, 0], ["Rh", "1d", 0, 0, 0.5], ["Zn", "2g", 0, 0.5, 0.7498]]}}, "values": {"formation_energy_eV_per_atom": -0.352, "energy_above_hull_meV_per_atom": 67, "cohesive_energy_eV_per_atom": 5.24, "band_gap_eV": 0.0, "states_at_fermi_level_per_eV_per_atom": 0.41, "unenhanced_sommerfeld_coefficient_mJ_per_K2_per_mol_of_atoms": 0.96, "density_g_per_cm3": 12.19, "volume_Å3_per_atom": 13.84, "magnetic_order": "ferrimagnetic", "kind_of_order_is_decided_in_this_method": true, "net_moment_μB_per_formula_unit": 0.24, "formation_energy_with_spin_orbit_eV_per_atom": -0.355, "band_gap_with_spin_orbit_eV": 0.0, "states_at_fermi_level_with_spin_orbit_per_eV_per_atom": 0.41, "dimensions_of_bonding": 3, "is_polar": false, "nearest_neighbours_Å": {"Ta–Fe": 2.61, "Ta–Rh": 2.61, "Co–Zn": 2.62, "Rh–Zn": 2.62}, "neighbours": {"Ta": "2 Fe at 2.61 Å, 4 Rh (2 at 2.61 and 2 at 2.63 Å), 2 Co at 2.63 Å and 6 Zn (4 at 3.02, 1 at 3.03 and 1 at 3.04 Å)", "Fe": "4 Ta at 2.61 Å, 4 Zn at 2.62 Å and 6 Rh (4 at 3.02 and 2 at 3.04 Å)", "Co": "4 Zn at 2.62 Å, 4 Ta at 2.63 Å and 6 Rh (4 at 3.02 and 2 at 3.04 Å)", "Rh1": "4 Ta at 2.61 Å, 4 Zn at 2.62 Å, 4 Fe at 3.02 Å and 2 Co at 3.04 Å", "Rh2": "4 Zn at 2.62 Å, 4 Ta at 2.63 Å, 4 Co at 3.02 Å and 2 Fe at 3.04 Å", "Zn": "2 Co at 2.62 Å, 4 Rh at 2.62 Å, 2 Fe at 2.62 Å and 6 Ta (4 at 3.02, 1 at 3.03 and 1 at 3.04 Å)"}, "lowest_mixture_of_other_formulas": [{"formula": "TaRh2Zn", "space_group": "I4/mmm", "share_of_atoms": 0.5, "formation_energy_eV_per_atom": -0.652, "structure_is_from": "OQMD"}, {"formula": "Ta6Zn7", "space_group": "R-3m", "share_of_atoms": 0.232, "formation_energy_eV_per_atom": -0.154, "structure_is_from": "the Materials Project"}, {"formula": "FeCo", "space_group": "Pm-3m", "share_of_atoms": 0.17, "formation_energy_eV_per_atom": -0.219, "structure_is_from": "the Materials Project"}, {"formula": "Fe9Co7", "space_group": "Pm-3m", "share_of_atoms": 0.071, "formation_energy_eV_per_atom": -0.205, "structure_is_from": "the Materials Project"}, {"formula": "Ta2Co", "space_group": "I4/mcm", "share_of_atoms": 0.027, "formation_energy_eV_per_atom": -0.18, "structure_is_from": "the Materials Project"}], "energy_above_that_mixture_meV_per_atom": 67}, "notes_on_the_results": {"notes": ["The formation energy is relative to bcc Ta, ferromagnetic bcc Fe, ferromagnetic fcc Co (lower in r²SCAN than its usual form), fcc Rh and hcp Zn."]}, "run_times": {"relaxation_and_ground_state": ["The learned potential PET-OMat, first guess at the structure, which DFT may not use (8 atoms): 9 s on 4 vCPUs (Intel Xeon).", "r²SCAN single point, 4 runs (8 atoms, spin-polarised): from 44 s (384 k-points, light settings) to 2.5 min (96 k-points) on 4 vCPUs (AMD EPYC), summing to 4.9 min.", "r²SCAN relaxation, 4 runs (spin-polarised): from 19 s (8 atoms, 360 k-points, 5 steps) to 78 s (16 atoms, 384 k-points, 4 steps) on 16 vCPUs (AMD EPYC), summing to 3.4 min.", "r²SCAN single point, 8 runs (8 atoms): from 8 s (392 k-points, light settings) to 32 s (768 k-points, spin-polarised) on 4 vCPUs (AMD EPYC), summing to 2.3 min.", "r²SCAN single point, 12 runs (spin-polarised): from 15 s (16 atoms, 200 k-points, light settings) to 1.7 min (32 atoms, 128 k-points, light settings) on 16 vCPUs (AMD EPYC), summing to 7.9 min.", "r²SCAN single point with band energies (8 atoms, 768 k-points, bands at 193 k-points, spin-polarised): 24 s on 16 vCPUs (AMD EPYC).", "r²SCAN single point with density of states (8 atoms, 245 k-points, 1,960-point k-mesh for the density of states, spin-polarised): 13 s on 16 vCPUs (AMD EPYC).", "r²SCAN+SOC single point with density of states (8 atoms, 245 k-points, 1,960-point k-mesh for the density of states): 49 s on 16 vCPUs (AMD EPYC).", "Together these used 3.9 vCPU-hours."]}}